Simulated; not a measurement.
{"guest": "Pd", "face": "TiN(100)", "about": "Pd in place of N, from the face inwards. That bears on whether it gathers at the face of a growing film of TiN, or is buried in it.", "method": "Plane-wave PAW DFT in VASP 6.6.1, with its usual datasets at 450 eV. rev-vdW-DF2 made the structures, from the proposals of the learned potential PET-MAD. RPBE, BEEF-vdW and r²SCAN+rVV10 are single points on those, with all lengths scaled to each one's own lattice. The face is an ideal one, in a small cell with no other defect, and energies are electronic unless they say otherwise. The slab is Ti48N48, 10.6 Å thick with its lowest 32 atoms held, in a cell of 0.72 nm² by 24.1 Å. Its k-mesh is 3×3 for structures and 4×4 shifted for energies, which are extrapolated from a Gaussian smearing of 0.2 eV, and have a dipole correction. The slab's runs have no spin, and each state was tested for a magnet from one start in rev-vdW-DF2. Against rev-vdW-DF2's, lengths are +1.1% in RPBE, +0.6% in BEEF-vdW, +0.0% in r²SCAN+rVV10. The guest is counted from solid Pd, and the atom that it replaces from NH3 less 3/2 H2, in the gas, which needn't be in equilibrium with this compound.", "search": "One N atom was replaced in each of 3 of its planes. At each site, PET-MAD relaxed 32 starts up to 1.5 Å off the site, and DFT the lowest one or two that stayed within 2.4 Å of it and left the other atoms on theirs. Any structure in which whole planes of the film had slid was set aside, even if lower, since these values are for the unfaulted film. The guest may be lower between the atoms, on top of the face, or where a neighbour has filled the site, none of which is sought here, and nor is any barrier.", "known_errors": ["Our check against measurements, mostly quoted ones, had only lone atoms in pure metals, with no halogen and only two on a lattice site. It added the interstitials' zero-point energies. For the deepest H's energy against the enthalpy of solution in the bulk, in 14 cases (H), rev-vdW-DF2 was off by a mean 0.11 eV (24% of their mean size), and by 21% in the changes between them, which met our mark. The first figure is 42% in RPBE, 52% in BEEF-vdW and 23% in r²SCAN+rVV10. For the face's state against the deepest, beside the enthalpy of segregation, in 15 cases (C, S, Si and H), rev-vdW-DF2 was off by a mean 0.29 eV (23% of their mean size), and by 56% in the changes between them, which missed our mark. The first figure is 25% in RPBE, 25% in BEEF-vdW and 30% in r²SCAN+rVV10. Those on a lattice site were off by 0.70 eV (50%) and 0.75 eV (79%), against measurements that we had marked beforehand as weak.", "In random samples, the differences between a case's states and tops moved by a mean 0.01 eV (1% of their mean size) and at most 0.10 eV, in 174 cases, with two more k-points each way in rev-vdW-DF2. Lone atoms' formation energies then moved by a mean 0.01 eV (1% of their mean size) and at most 0.14 eV, in 171 cases. The Bader charges' grid wasn't tested.", "Our DFT code, a second code with its own datasets, differed on the energies between states and tops by a mean 0.02 eV (1% of their mean size) and at most 0.14 eV, in 122 cases, and in r²SCAN+rVV10 by a mean 0.02 eV (1% of their mean size) and at most 0.15 eV, in 122 cases. It didn't repeat the formation energies.", "On lattice sites, a larger slab moved those differences in rev-vdW-DF2 by a mean 0.11 eV (13% of their mean size) and at most 0.53 eV, in 18 cases, and the formation energies by a mean 0.09 eV (5% of their mean size) and at most 0.59 eV, in 20 cases.", "Between the atoms, a larger slab moved those differences in rev-vdW-DF2 by a mean 0.08 eV (4% of their mean size) and at most 0.37 eV, in 9 cases, and the formation energies by a mean 0.05 eV (4% of their mean size) and at most 0.20 eV, in 9 cases.", "With three times the starts, on the same potential, 1 of 119 states and 1 of 15 tops were new or over 0.05 eV lower."], "sites": [{"site_under_the_outermost_atoms_Å": 0.0, "the_guest_lies": "beside or over the vacancy, rather than in it", "formation_energy_eV": {"rev-vdW-DF2": 1.79, "RPBE": 0.96, "BEEF-vdW": 1.35, "r²SCAN+rVV10": 1.97, "range": "1.01 eV, 67% of their mean size", "signs": "agree"}, "energy_over_that_at_4.3_Å_eV": {"rev-vdW-DF2": -4.47, "RPBE": -4.49, "BEEF-vdW": -4.62, "r²SCAN+rVV10": -4.56, "range": "0.15 eV, 3% of their mean size", "signs": "agree"}, "in_rev-vdW-DF2": {"move_off_the_site_Å": 1.33, "height_over_the_clean_face's_outermost_atoms_Å": 1.33, "nearest_neighbours_Å": {"Ti": [2.67, 2.67, 2.67, 2.67]}, "bader_charge_e": -0.98, "largest_move_of_a_film_atom_Å": 0.13, "it_and_its_neighbours_Å": "Pd 0.00 0.00 1.33; Ti 0.00 2.24 -0.12; Ti 2.24 0.00 -0.12; Ti -2.24 0.00 -0.12; Ti 0.00 -2.24 -0.12"}}, {"site_under_the_outermost_atoms_Å": 2.1, "the_guest_lies": "in the site", "formation_energy_eV": {"rev-vdW-DF2": 6.17, "RPBE": 5.43, "BEEF-vdW": 5.88, "r²SCAN+rVV10": 6.4, "range": "0.97 eV, 16% of their mean size", "signs": "agree"}, "energy_over_that_at_4.3_Å_eV": {"signs": "too near zero to tell"}, "in_rev-vdW-DF2": {"move_off_the_site_Å": 0.62, "height_over_the_clean_face's_outermost_atoms_Å": -1.52, "nearest_neighbours_Å": {"Ti": [2.25, 2.39, 2.39, 2.39, 2.39, 2.84]}, "bader_charge_e": -1.02, "largest_move_of_a_film_atom_Å": 0.9, "it_and_its_neighbours_Å": "Pd 0.00 0.00 -1.52; Ti -0.01 0.00 0.73; Ti 2.28 0.00 -2.24; Ti 0.00 2.28 -2.24; Ti 0.00 -2.28 -2.24; Ti -2.28 0.00 -2.24; Ti 0.00 0.00 -4.36"}}, {"site_under_the_outermost_atoms_Å": 4.3, "the_guest_lies": "in the site", "formation_energy_eV": {"rev-vdW-DF2": 6.26, "RPBE": 5.45, "BEEF-vdW": 5.96, "r²SCAN+rVV10": 6.53, "range": "1.08 eV, 18% of their mean size", "signs": "agree"}, "in_rev-vdW-DF2": {"move_off_the_site_Å": 0.12, "height_over_the_clean_face's_outermost_atoms_Å": -4.18, "nearest_neighbours_Å": {"Ti": [2.33, 2.33, 2.33, 2.33, 2.38, 2.38]}, "bader_charge_e": -1.02, "largest_move_of_a_film_atom_Å": 0.4, "it_and_its_neighbours_Å": "Pd 0.00 0.00 -4.18; Ti 0.00 -2.33 -4.20; Ti -2.33 0.00 -4.20; Ti 2.33 0.00 -4.20; Ti 0.00 2.33 -4.20; Ti 0.00 0.00 -6.56; Ti 0.00 0.00 -1.80"}}], "run_times": ["rev-vdW-DF2 single points on a crystal at several volumes in VASP, 2 runs (1 to 2 atoms): 374 to 486 s each on 16 vCPUs (AMD EPYC).", "RPBE single points on a crystal at several volumes in VASP, 2 runs (1 to 2 atoms): 25 to 38 s each on 16 vCPUs (AMD EPYC).", "BEEF-vdW single points on a crystal at several volumes in VASP, 2 runs (1 to 2 atoms): 225 to 399 s each on 16 vCPUs (AMD EPYC, Intel Xeon).", "r²SCAN+rVV10 single points on a crystal at several volumes in VASP, 2 runs (1 to 2 atoms): 84 to 128 s each on 16 vCPUs (AMD EPYC).", "a search with the learned potential PET-MAD, 4 runs (96 atoms): 50 to 110 s each on 16 vCPUs (AMD EPYC).", "rev-vdW-DF2 relaxation of a slab in VASP, with the learned potential PET-MAD choosing the steps, 5 runs (96 atoms): 2,131 to 4,215 s each on 16 vCPUs (AMD EPYC).", "rev-vdW-DF2 single point on a slab in VASP, with Bader's charges by critic2, 4 runs (96 atoms): 1,274 to 1,742 s each on 16 vCPUs (AMD EPYC, Intel Xeon).", "RPBE, BEEF-vdW and r²SCAN+rVV10 single points on a slab in VASP, 4 runs (96 atoms): 5,365 to 6,830 s each on 16 vCPUs (AMD EPYC, Intel Xeon).", "rev-vdW-DF2 test for spin in VASP, 4 runs (96 atoms): 12,407 to 23,790 s each on 16 vCPUs (AMD EPYC).", "rev-vdW-DF2 relaxation of a molecule, and its single points in four functionals, in VASP, 2 runs (2 to 4 atoms): 132 to 197 s each on 16 vCPUs (AMD EPYC, Intel Xeon)."]}